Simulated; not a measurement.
{"formula": "Hf2ZrPt4Sb4", "space_group": "I-42m", "property": "large polarons", "method": {"name": "r²SCAN, by Fröhlich's model and Feynman's solution of it, from the band masses, the Born charges and the vibrations at Γ", "program": "dft", "known_error": "In our tests on six simple semiconductors and halides, the electrons' coupling lay within 20% of the value that follows from measurements in five (listed by Devreese, arXiv:cond-mat/0004497) and was half of it in CuCl (whose measured phonon we took from memory), and holes, edges of d or f bands and compounds of Pb, Bi or Po weren't tested."}, "notes": ["Spin–orbit coupling is left out. Where an edge is made of the levels of Hf or Pt or Sb, other than s levels, it can change that carrier's mass severalfold, and the other values change with the mass.", "Masses are in electron masses, at the polar phonons' energy from each band edge, and α is the Fröhlich coupling. The model leaves out short-range forces, which can trap a carrier whatever its α.", "Here k is in the reciprocal vectors of the cell that is given.", "The remaining notes are on the crystal's structure and ground state.", "The gap in r²SCAN is typically 20 to 30% too narrow, by our tests.", "With spin–orbit coupling a gap in r²SCAN is usually too narrow, so it needn't be nearer the real one than the gap without."], "caution": "Some of these results are doubtful; see the notes after them.", "structure": {"cell": {"a": 6.371, "c": 12.482}, "sites": [["Hf", "4d", 0, 0.5, 0.25], ["Zr", "2a", 0, 0, 0], ["Pt", "8i", 0.2358, 0.2358, 0.1321], ["Sb", "4c", 0, 0.5, 0], ["Sb", "4e", 0, 0, 0.2662]], "relaxed_in": "r²SCAN", "starting_structure": "a calculated one from the Open Quantum Materials Database"}, "values": {"electron_frohlich_coupling": 0.17, "electron_polaron_binding_meV": 3.8, "electron_polaron_mass_m_e": 0.55, "hole_frohlich_coupling": null, "hole_polaron_binding_meV": null, "hole_polaron_mass_m_e": null, "mean_longitudinal_polar_phonon_meV": 22}, "ground_state": {"method": "r²SCAN", "program": "dft", "energy_above_hull_meV_per_atom": 0, "magnetic_order": "none"}, "notes_on_the_results": {"notes": ["ε∞ is 15.60 and ε₀ is 18.2, and 1/ε∞ − 1/ε₀, as a mean over directions, is 0.00919. The longitudinal polar modes that screen most lie between 21 and 28 meV.", "Electrons, at the zone-boundary point k = (0, 0, 1): the conductivity mass is 0.53, and α uses ⟨√m⟩² = 0.56. Summed over the polar modes, α is 0.17, and with a mean phonon of 22 meV the length √(ħ/2mω) is 17.4 Å. The polaron is bound by 3.8 meV, and its mass is 0.55. By direction and band, the masses run from about 0.37 to 1.2 or more, so one mass stands for them only roughly.", "Holes, at Γ: the conductivity mass is 0.54, and α uses ⟨√m⟩² = 0.60. Summed over the polar modes, α is 0.18, and with a mean phonon of 22 meV the length √(ħ/2mω) is 16.8 Å. The polaron is bound by 3.9 meV, and its mass is 0.56. None of these numbers for the holes counts as a value, since in r²SCAN another valley at a point near k = (0.5, 0.5, 0.48), or a flat stretch of the band, lies within 0.05 eV of their edge, and the model leaves that out.", "With so narrow a calculated gap, ε∞ and a light band's mass can be far off, and the polarons' values with them."]}, "run_times": {"this_property": ["r²SCAN DFPT Γ-point phonons, permittivity and Born charges with their ground state (11 atoms, 75 k-points, further k-points of its own for the field's response): 86 s on 16 vCPUs (AMD EPYC).", "r²SCAN single point with band energies, 4 runs (11 atoms, 36 k-points): from 15 s (bands at 12 k-points) to 39 s (bands at 49 k-points) on 4 vCPUs (AMD EPYC), summing to 1.9 min.", "Together these used 30 vCPU-minutes."]}}